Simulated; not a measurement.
{"formula": "La2FeIr3P4", "space_group": "P-4m2", "property": "Bader charges", "method": {"name": "r²SCAN, with Bader's analysis of the density", "program": "our DFT code", "known_error": "In our tests on over 100 crystals, our DFT code's and VASP's mean charges of an element differed by 0.01 e in the median, and by about 0.3 e at most, in perchlorates, where our DFT code's match a calculation with all the electrons."}, "notes": ["Sites are numbered by element in the order of the structure's list, and are given only where an element's atoms differ by 0.05 e or more.", "A Bader charge is not an oxidation state: in a salt it's usually smaller, and in an alloy it also counts how the atoms share the space.", "Our own script averages the atoms' charges, and gives any maximum of the density on a bond between two like atoms of a non-metal or metalloid to those atoms.", "Electrons between the atoms, as in an electride, count as an atom's unless the density has a maximum there.", "The values leave out spin–orbit coupling.", "The remaining notes are on the crystal's structure and ground state.", "r²SCAN puts the magnetic metals Cr, Fe and Co too low in energy beside many of their compounds, so one that has been made can seem unstable, most of all where that element is among its competing phases.", "r²SCAN can give a metal moments that are too large, or that the real one lacks, and can choose the wrong order."], "values": {"mean_charges_e": {"La": 1.6, "Fe": 0.53, "Ir": -0.69, "P": -0.41}, "charges_of_unlike_sites_e": {"P1": -0.18, "P2": -0.18, "P3": -0.65}, "mean_basin_volumes_Å3": {"La": 19.3, "Fe": 12.2, "Ir": 19.2, "P": 15.5}}, "structure": {"cell": {"a": 4.235, "c": 9.499}, "sites": [["La", "2g", 0, 0.5, 0.2582], ["Fe", "1a", 0, 0, 0], ["Ir", "1b", 0.5, 0.5, 0], ["Ir", "2g", 0, 0.5, 0.6103], ["P", "1c", 0.5, 0.5, 0.5], ["P", "1d", 0, 0, 0.5], ["P", "2g", 0, 0.5, 0.8715]], "relaxed_in": "r²SCAN", "starting_structure": "a calculated one from the Alexandria database"}, "ground_state": {"method": "r²SCAN", "program": "our DFT code", "energy_above_hull_meV_per_atom": 31, "magnetic_order": "antiferromagnetic"}, "run_times": {"this_property": ["Our DFT code, r²SCAN single point with Bader charges (20 atoms, 288 k-points, spin-polarised): 89 s on 16 vCPUs (AMD EPYC)."]}}